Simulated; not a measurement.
{"series": "Wet etching by water, with 3 further water molecules: GeH–SiH₃, with SiH₃ or GeH₃ on the centre", "what_changes": "the number of GeH₃ groups on the centre", "about": "These values are gathered from the members' own records, and the series may have further members that aren't given here. A pair of members is compared in the methods that have both. The methods disagree on it if two put it in opposite orders, each by more than any stated margin, and it's otherwise too close to tell if one is within that margin. Signs are counted likewise. A percentage is null where the mean size is within the margin. Agreement between methods doesn't show that they're right.", "quantities": [{"quantity": "the free-energy barrier at 25 °C, in kJ/mol, as the largest rise from the separate reactants, their complex or an intermediate", "methods_and_checks": ["Each cluster is a free molecule, whose name gives the bond that breaks after a dash, or as atoms 1 and 2 of its SMILES, and one step's rate isn't a film's etch rate. The functionals' values are def2-TZVPD single points by PySCF 2.15.1, in SMD water unless another continuum is named, on B3LYP-D4's structures, which a learned potential proposed, and with B3LYP-D4's vibrations. Any CCSD(T) is Psi4 1.11's DLPNO, with MP2's correction to the basis limit and ωB97M-V's solvation. The separate reactants are the cluster alone, and the etchant with its waters, each at 1 mol/L but for water, which is pure. Every method's barrier is along the path whose top is the lowest found by ωB97M-V, though it may start from a minimum beside that path, and every method's highest free energy is on that same path, which needn't be the lowest by the other methods. These calculations missed their check against measurements. ωB97M-V's barriers are 13 kJ/mol (17%) off on average for molecules in water, and order 49 of 53 clearly different pairs rightly, but its differences are about as far off as the measured ones are large. Against films' etch rates it's 27 kJ/mol (30%) off for Si, Ge and their compounds, and 44 (54%) too low for metals' oxides. It orders only 24 of 35 clear pairs of films rightly, and wrongly makes nitride faster than silica in dilute HF, and Ge slower than Si in H₂O₂."], "members": [{"member": "GeH(SiH₃)₂–SiH₃", "note": "Direct.", "ωB97M-V": 200.9, "PBE0-D3(BJ)": 192.9, "r²SCAN-D4": 190.4, "LC-ωPBE-D3(BJ)": 205.8, "ωB97M-V in C-PCM": 215.4}, {"member": "GeH(GeH₃)(SiH₃)–SiH₃", "note": "Direct.", "ωB97M-V": 196.2, "PBE0-D3(BJ)": 197.9, "r²SCAN-D4": 200.6, "LC-ωPBE-D3(BJ)": 209.2, "ωB97M-V in C-PCM": 210.1}, {"member": "GeH(GeH₃)₂–SiH₃", "note": "Direct.", "ωB97M-V": 201.9, "PBE0-D3(BJ)": 203.6, "r²SCAN-D4": 205.3, "LC-ωPBE-D3(BJ)": 215.9, "ωB97M-V in C-PCM": 218.9}], "agreement": {"margin": 4.0, "all methods": {"on_each_member's_sign": {"agree": 3, "disagree": 0}, "on_each_pair's_order": {"agree": 1, "disagree": 1, "too_close_to_tell": 1}}, "PBE0-D3(BJ) against ωB97M-V": {"on_each_member's_sign": {"agree": 3, "disagree": 0}, "on_each_pair's_order": {"agree": 1, "disagree": 1, "too_close_to_tell": 1}, "mean_difference": -1.53, "mean_absolute_difference_as_percent_of_the_mean_size": 1.9, "mean_absolute_difference_in_changes_between_members_as_percent_of_their_mean_size": null}, "r²SCAN-D4 against ωB97M-V": {"on_each_member's_sign": {"agree": 3, "disagree": 0}, "on_each_pair's_order": {"agree": 1, "disagree": 1, "too_close_to_tell": 1}, "mean_difference": -0.9, "mean_absolute_difference_as_percent_of_the_mean_size": 3.1, "mean_absolute_difference_in_changes_between_members_as_percent_of_their_mean_size": null}, "LC-ωPBE-D3(BJ) against ωB97M-V": {"on_each_member's_sign": {"agree": 3, "disagree": 0}, "on_each_pair's_order": {"agree": 1, "disagree": 0, "too_close_to_tell": 2}, "mean_difference": 10.6, "mean_absolute_difference_as_percent_of_the_mean_size": 5.3, "mean_absolute_difference_in_changes_between_members_as_percent_of_their_mean_size": null}, "ωB97M-V in C-PCM against ωB97M-V": {"on_each_member's_sign": {"agree": 3, "disagree": 0}, "on_each_pair's_order": {"agree": 2, "disagree": 0, "too_close_to_tell": 1}, "mean_difference": 15.1, "mean_absolute_difference_as_percent_of_the_mean_size": 7.6, "mean_absolute_difference_in_changes_between_members_as_percent_of_their_mean_size": null}}}, {"quantity": "the path's highest free energy above the separate reactants at 25 °C, in kJ/mol", "methods_and_checks": ["Each cluster is a free molecule, whose name gives the bond that breaks after a dash, or as atoms 1 and 2 of its SMILES, and one step's rate isn't a film's etch rate. The functionals' values are def2-TZVPD single points by PySCF 2.15.1, in SMD water unless another continuum is named, on B3LYP-D4's structures, which a learned potential proposed, and with B3LYP-D4's vibrations. Any CCSD(T) is Psi4 1.11's DLPNO, with MP2's correction to the basis limit and ωB97M-V's solvation. The separate reactants are the cluster alone, and the etchant with its waters, each at 1 mol/L but for water, which is pure. Every method's barrier is along the path whose top is the lowest found by ωB97M-V, though it may start from a minimum beside that path, and every method's highest free energy is on that same path, which needn't be the lowest by the other methods. These calculations missed their check against measurements. ωB97M-V's barriers are 13 kJ/mol (17%) off on average for molecules in water, and order 49 of 53 clearly different pairs rightly, but its differences are about as far off as the measured ones are large. Against films' etch rates it's 27 kJ/mol (30%) off for Si, Ge and their compounds, and 44 (54%) too low for metals' oxides. It orders only 24 of 35 clear pairs of films rightly, and wrongly makes nitride faster than silica in dilute HF, and Ge slower than Si in H₂O₂."], "members": [{"member": "GeH(SiH₃)₂–SiH₃", "ωB97M-V": 200.9, "PBE0-D3(BJ)": 192.9, "r²SCAN-D4": 190.4, "LC-ωPBE-D3(BJ)": 205.8, "ωB97M-V in C-PCM": 215.4}, {"member": "GeH(GeH₃)(SiH₃)–SiH₃", "ωB97M-V": 196.2, "PBE0-D3(BJ)": 197.9, "r²SCAN-D4": 200.6, "LC-ωPBE-D3(BJ)": 209.2, "ωB97M-V in C-PCM": 210.1}, {"member": "GeH(GeH₃)₂–SiH₃", "ωB97M-V": 201.9, "PBE0-D3(BJ)": 203.6, "r²SCAN-D4": 205.3, "LC-ωPBE-D3(BJ)": 215.9, "ωB97M-V in C-PCM": 218.9}], "agreement": {"margin": 4.0, "all methods": {"on_each_member's_sign": {"agree": 3, "disagree": 0}, "on_each_pair's_order": {"agree": 1, "disagree": 1, "too_close_to_tell": 1}}, "PBE0-D3(BJ) against ωB97M-V": {"on_each_member's_sign": {"agree": 3, "disagree": 0}, "on_each_pair's_order": {"agree": 1, "disagree": 1, "too_close_to_tell": 1}, "mean_difference": -1.53, "mean_absolute_difference_as_percent_of_the_mean_size": 1.9, "mean_absolute_difference_in_changes_between_members_as_percent_of_their_mean_size": null}, "r²SCAN-D4 against ωB97M-V": {"on_each_member's_sign": {"agree": 3, "disagree": 0}, "on_each_pair's_order": {"agree": 1, "disagree": 1, "too_close_to_tell": 1}, "mean_difference": -0.9, "mean_absolute_difference_as_percent_of_the_mean_size": 3.1, "mean_absolute_difference_in_changes_between_members_as_percent_of_their_mean_size": null}, "LC-ωPBE-D3(BJ) against ωB97M-V": {"on_each_member's_sign": {"agree": 3, "disagree": 0}, "on_each_pair's_order": {"agree": 1, "disagree": 0, "too_close_to_tell": 2}, "mean_difference": 10.6, "mean_absolute_difference_as_percent_of_the_mean_size": 5.3, "mean_absolute_difference_in_changes_between_members_as_percent_of_their_mean_size": null}, "ωB97M-V in C-PCM against ωB97M-V": {"on_each_member's_sign": {"agree": 3, "disagree": 0}, "on_each_pair's_order": {"agree": 2, "disagree": 0, "too_close_to_tell": 1}, "mean_difference": 15.1, "mean_absolute_difference_as_percent_of_the_mean_size": 7.6, "mean_absolute_difference_in_changes_between_members_as_percent_of_their_mean_size": null}}}, {"quantity": "the free energy of the whole reaction with the neutral reagent, between separate molecules with no explicit water at 25 °C, in kJ/mol", "methods_and_checks": ["Each cluster is a free molecule, whose name gives the bond that breaks after a dash, or as atoms 1 and 2 of its SMILES, and one step's rate isn't a film's etch rate. The functionals' values are def2-TZVPD single points by PySCF 2.15.1, in SMD water unless another continuum is named, on B3LYP-D4's structures, which a learned potential proposed, and with B3LYP-D4's vibrations. Any CCSD(T) is Psi4 1.11's DLPNO, with MP2's correction to the basis limit and ωB97M-V's solvation. The separate reactants are the cluster alone, and the etchant with its waters, each at 1 mol/L but for water, which is pure.", "Against eight measured equilibria, ωB97M-V's net reactions are 28 kJ/mol (109%) too favourable for the four in which HF replaces a borate's OH, and 6 (47%) off on average for the rest."], "members": [{"member": "GeH(SiH₃)₂–SiH₃", "ωB97M-V": 6.5, "PBE0-D3(BJ)": 21.6, "r²SCAN-D4": 10.5, "LC-ωPBE-D3(BJ)": 16.8, "CCSD(T)": 15.1, "ωB97M-V in C-PCM": 6.5}, {"member": "GeH(GeH₃)(SiH₃)–SiH₃", "ωB97M-V": 3.4, "PBE0-D3(BJ)": 18.7, "r²SCAN-D4": 7.3, "LC-ωPBE-D3(BJ)": 13.7, "CCSD(T)": 11.7, "ωB97M-V in C-PCM": 4.3}, {"member": "GeH(GeH₃)₂–SiH₃", "ωB97M-V": 0.7, "PBE0-D3(BJ)": 16.1, "r²SCAN-D4": 4.3, "LC-ωPBE-D3(BJ)": 11.0, "CCSD(T)": 8.8, "ωB97M-V in C-PCM": 2.3}], "agreement": {"margin": 4.0, "all methods": {"on_each_member's_sign": {"agree": 1, "disagree": 0, "too_close_to_tell": 2}, "on_each_pair's_order": {"agree": 1, "disagree": 0, "too_close_to_tell": 2}}, "PBE0-D3(BJ) against ωB97M-V": {"on_each_member's_sign": {"agree": 1, "disagree": 0, "too_close_to_tell": 2}, "on_each_pair's_order": {"agree": 1, "disagree": 0, "too_close_to_tell": 2}, "mean_difference": 15.3, "mean_absolute_difference_as_percent_of_the_mean_size": null, "mean_absolute_difference_in_changes_between_members_as_percent_of_their_mean_size": null}, "r²SCAN-D4 against ωB97M-V": {"on_each_member's_sign": {"agree": 1, "disagree": 0, "too_close_to_tell": 2}, "on_each_pair's_order": {"agree": 1, "disagree": 0, "too_close_to_tell": 2}, "mean_difference": 3.83, "mean_absolute_difference_as_percent_of_the_mean_size": null, "mean_absolute_difference_in_changes_between_members_as_percent_of_their_mean_size": null}, "LC-ωPBE-D3(BJ) against ωB97M-V": {"on_each_member's_sign": {"agree": 1, "disagree": 0, "too_close_to_tell": 2}, "on_each_pair's_order": {"agree": 1, "disagree": 0, "too_close_to_tell": 2}, "mean_difference": 10.3, "mean_absolute_difference_as_percent_of_the_mean_size": null, "mean_absolute_difference_in_changes_between_members_as_percent_of_their_mean_size": null}, "CCSD(T) against ωB97M-V": {"on_each_member's_sign": {"agree": 1, "disagree": 0, "too_close_to_tell": 2}, "on_each_pair's_order": {"agree": 1, "disagree": 0, "too_close_to_tell": 2}, "mean_difference": 8.33, "mean_absolute_difference_as_percent_of_the_mean_size": null, "mean_absolute_difference_in_changes_between_members_as_percent_of_their_mean_size": null}, "ωB97M-V in C-PCM against ωB97M-V": {"on_each_member's_sign": {"agree": 1, "disagree": 0, "too_close_to_tell": 2}, "on_each_pair's_order": {"agree": 1, "disagree": 0, "too_close_to_tell": 2}, "mean_difference": 0.833, "mean_absolute_difference_as_percent_of_the_mean_size": null, "mean_absolute_difference_in_changes_between_members_as_percent_of_their_mean_size": null}}}]}